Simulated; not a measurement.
{"formula": "Mg4NbRh5", "space_group": "P4/mmm", "property": "orbital make-up of the electronic states", "method": {"name": "r²SCAN, with Löwdin's projections of the states", "program": "our DFT code", "known_error": "In our tests on 61 crystals, our DFT code and VASP agreed within 0.05 eV on a centre and 1 point on a share nine times in ten, but another choice of orbitals often changes a share by 10 to 60% of itself, and typically moves a centre by 0.1 eV, or by 0.3 for an early metal's d and 0.7 for a metal's p."}, "notes": ["Our DFT code projects the states on free atoms' orbitals, made orthogonal by Löwdin's method, and our own script averages over energy, so counts and shares are approximate.", "A shell's centre is the mean energy of the middle 80% of its filled states, over all its element's atoms, and its marks are the means around their 10% and 90% points. Its count includes its share of the bonds, so a formally empty shell has one too.", "Energies are from the Fermi level, and states are counted down to −12 eV, or −17 for Nb 4d. A shell may have gaps between its marks, so its centre is a mean and needn't be a level. Weight in a distant band can pull a mark far out, and the centre too.", "Densities of states are of both spins, and are converged to about 5%, except beside narrow peaks and in dips. Those at the Fermi level are averaged over about 0.1 eV, so beside a steep edge they take in its tail.", "The rest of the states lies in shells that aren't named, such as most elements' outer s, or in no orbital, as between the atoms. Most metals' empty p shells aren't projected on, so their neighbours' counts and shares take in part of that weight."], "values": {"filled_shells": {"Nb 4d": {"electrons_per_atom": 4.0, "centre_eV": -3.67, "lower_mark_eV": -5.3, "upper_mark_eV": -0.9}, "Rh 4d": {"electrons_per_atom": 8.7, "centre_eV": -2.29, "lower_mark_eV": -4.2, "upper_mark_eV": -0.7}}, "states_at_the_fermi_level_per_eV_per_atom": 0.44, "mean_states_per_eV_per_atom_in_ranges_from_the_fermi_level": {"−1.5 to 0 eV": 1.07, "−0.3 to 0 eV": 0.45, "0 to 0.3 eV": 0.48, "0 to 1.5 eV": 0.53}, "shares_at_the_fermi_level_percent": {"Rh 4d": 55, "Nb 4d": 19, "the rest": 26}, "states_at_the_fermi_level_per_eV_per_atom_of_its_element": {"Nb 4d": 0.82, "Rh 4d": 0.48}}, "structure": {"cell": {"a": 3.14, "c": 15.351}, "sites": [["Mg", "2g", 0, 0, 0.2079], ["Mg", "2g", 0, 0, 0.4016], ["Nb", "1a", 0, 0, 0], ["Rh", "1d", 0.5, 0.5, 0.5], ["Rh", "2h", 0.5, 0.5, 0.0965], ["Rh", "2h", 0.5, 0.5, 0.3009]], "relaxed_in": "r²SCAN", "starting_structure": "a calculated one from the Open Quantum Materials Database"}, "ground_state": {"method": "r²SCAN", "program": "our DFT code", "energy_above_hull_meV_per_atom": 79, "magnetic_order": "none"}, "notes_on_the_results": {"notes": ["Within 1.5 eV of the Fermi level the density of states, per eV and atom and averaged over about 0.1 eV, is highest (1.58) at −0.95 eV. Within 1.5 eV of the Fermi level it is lowest (0.42) at +1.45 eV."]}, "run_times": {"this_property": ["Our DFT code, r²SCAN single point with density of states (10 atoms, 363 k-points, 2,205-point k-mesh for the density of states): 14 s on 16 vCPUs (AMD EPYC)."]}}